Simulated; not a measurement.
{"formula": "ZnSnSb2", "space_group": "I-42d", "property": "point defect", "of": {"defect": "V on Sn's site"}, "method": {"name": "r²SCAN+rVV10 supercell at one k-point, searched from several starting structures in PBEsol, corrected for its size, and set against HSE06's band edges", "program": "VASP 6.6.1, with our DFT code for the band edges and the permittivity, and pydefect 0.10.1 for the correction", "known_error": "Twenty-nine levels of Ti to Cu, nearly all in tetrahedral semiconductors, were 0.2 eV from measured ones on average, but both in gaps of over 3.5 eV were 0.8 too high; formation energies were 0.5 eV off for Schottky and Frenkel pairs, nearly all in halides, and a like calculation of neutral oxygen vacancies was 0.8 eV off."}, "notes": ["Where V has a partly filled d or f shell, its levels are less sure, since r²SCAN misplaces such a shell.", "Only the nearest neighbours are listed, so longer bonds may be left out.", "The remaining notes are on the crystal's structure and ground state.", "With spin–orbit coupling a gap in r²SCAN+rVV10 is usually too narrow, so it needn't be nearer the real one than the gap without."], "caution": "Some of these results are doubtful; see the notes after them.", "values": {"host_band_gap_eV": 0.57, "stable_charges": [0, -1], "further_charges_may_be_stable": true, "transition_levels": [{"charges": "0/-1", "above_valence_band_eV": null, "below_conduction_band_eV": null}], "formation_energy_with_fermi_level_at_valence_band_top_eV": {"0": null, "-1": 1.5, "-2": 2.35}, "formation_energy_with_fermi_level_in_mid_gap_eV": 1.22, "growth_for_these_energies": {"favours_the_defect": "most", "chemical_potentials_from_elements_at_0_K_eV": {"V": -0.45, "Sn": -0.11}, "in_equilibrium_with": ["elemental Zn", "solid V₃Sb₄ from Alexandria", "solid ZnSb from the Materials Project"]}, "unpaired_electrons": {"-1": 2}}, "structure": {"cell": {"a": 6.277, "c": 12.607}, "sites": [["Zn", "4a", 0, 0, 0], ["Sn", "4b", 0, 0, 0.5], ["Sb", "8d", 0.2234, 0.25, 0.125]], "relaxed_in": "r²SCAN+rVV10", "starting_structure": "a calculated one from the Materials Project"}, "ground_state": {"method": "r²SCAN+rVV10", "program": "our DFT code", "energy_above_hull_meV_per_atom": 0, "magnetic_order": "none"}, "notes_on_the_results": {"notes": ["Charges from +1 to −3 were calculated, in a supercell of 48 atoms whose images lie 11.8 Å apart. There, at one mean-value k-point, away from Γ, VASP relaxed 26 defect structures with PBEsol, and then, with r²SCAN+rVV10, the best at each charge that the defect held. A relaxation stops, often at its first step in the second functional, once it is predicted to gain under 4 meV more in the first or 8 meV in the second, and that gain is counted. One that runs out of steps may have up to 50 meV left. The size correction (after Kumagai and Oba) uses a static permittivity of 15.2 to 15.4 by axis, from our DFT code's perturbation theory with r²SCAN. That functional gives this crystal a direct gap of only 0.26 eV, so the permittivity is a rough one, from a coarse k-mesh that avoids the points of high symmetry.", "Aligned by the mean electrostatic potential, HSE06's valence-band top lies 0.15 eV below r²SCAN+rVV10's, and its conduction-band bottom 0.19 eV above r²SCAN+rVV10's, whose gap is 0.24 eV with the supercell's settings. Spin–orbit coupling is left out, and may narrow that gap by up to a few tenths of an eV. Unless it is said below, a deep level stays put while those edges move, so its depth changes by that edge's shift.", "The level (0/−1) isn't given: a further hole may well be held like the one before it, but this method can't show how deeply. It isn't known whether the defect can turn positive.", "At a charge of −1, with two unpaired electrons and 86% of the atoms' spin on one V, it has 4 Sb at 2.68 Å, where Sn had 4 Sb at 2.82 Å.", "These further numbers aren't settled. By r²SCAN+rVV10's own states, at +1, 0, −1, −2 and −3, (0/−1) lies 0.32 eV inside the valence band. A carrier in a wide orbital is counted from its band edge there, and moves with it from r²SCAN to HSE06. The energy of so spread a hole depends on the cell. At its one k-point, the perfect crystal's highest filled level lies 0.50 eV below the valence-band top.", "These numbers aren't settled, and are only for information. With the Fermi level at the valence-band top, the formation energy came out at 1.49 eV or less at a charge of 0. A bound isn't a run's energy, but that of the next charge with a weakly bound carrier added.", "With the Fermi level at the valence-band top, the formation energy is 2.35 eV at a charge of +1 and 3.79 eV at −3. By these runs those charges are never stable, and in a larger cell the defect may not keep them.", "The remaining notes are on the crystal's structure and ground state.", "In r²SCAN+rVV10, a gap as narrow as this crystal's is often half the real one, or less."]}, "run_times": {"this_property": ["Our DFT code, r²SCAN single point, 2 runs (8 atoms): 7 s (36 k-points) and 10 s (147 k-points) on 4 vCPUs (AMD EPYC).", "Our DFT code, r²SCAN single point with band energies, 5 runs (8 atoms): from 10 s (75 k-points, bands at 4 k-points) to 23 s (5×5×5 k-mesh, bands at 61 k-points) on 4 vCPUs (AMD EPYC), summing to 68 s.", "Our DFT code, HSE06 single point with band energies, 2 runs (8 atoms, 75 k-points, bands at 3 k-points): 73 s to 1.9 min each on 16 vCPUs (AMD EPYC).", "Our DFT code, r²SCAN DFPT permittivity and Born charges with their ground state (8 atoms, 32 k-points): 4.1 min on 4 vCPUs (AMD EPYC).", "Our DFT code, r²SCAN DFPT Γ-point phonons with their ground state (8 atoms, 32 k-points): 21 min on 4 vCPUs (AMD EPYC).", "pydefect, finite-size charge corrections, 27 runs: 2 to 3 s each on 4 vCPUs, summing to 57 s.", "Its runs, timed or not, include those on the perfect crystal, and any on an element, but not those behind its hull of competing phases."]}}